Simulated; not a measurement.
{"formula": "Na2CdSnS4", "space_group": "I-4", "property": "relaxed structure and ground state", "method": {"name": "HSEsol", "program": "dft", "in_general": "The crystal is relaxed with density functional theory in a plane-wave PAW code, using HSEsol, a hybrid of PBEsol with a quarter of exact exchange at short range, with spin. DFT starts from a learned potential's guess (PET-MAD or PET-OMat) where that lies near the starting structure, and from the starting structure too where the guess goes far. A few collinear magnetic orders are tried wherever a moment survives, and the relaxation keeps the starting symmetry unless such an order lowers it. All this is at 0 K, for perfectly ordered crystals, without zero-point energy, spin–orbit coupling, a Hubbard U or long-range dispersion forces. Here r²SCAN relaxes each crystal first and searches its magnetic orders. HSEsol then relaxes it again on a coarser k-mesh, and its energy is corrected to the usual mesh by the change that r²SCAN shows between the two. In HSE06, where we tested it, that leaves an error of about 2 meV per atom in an insulator, and up to 20 in a metal. Where both functionals give a crystal no moments and a gap of over 0.15 eV, and r²SCAN shows that the coarser mesh displaces its structure, that is corrected in the same way.", "caveats": ["HSEsol keeps HSE06's screening length, which HSE06's authors chose partly by its agreement with 13 solids' measured band gaps, and this crystal may have been among them."]}, "structure": {"cell": {"a": 6.395, "c": 10.23}, "sites": [["Na", "2a", 0, 0, 0], ["Na", "2c", 0, 0.5, 0.25], ["Cd", "2b", 0, 0, 0.5], ["Sn", "2d", 0, 0.5, 0.75], ["S", "8g", 0.2096, 0.2645, 0.626]], "relaxed_in": "HSEsol", "starting_structure": "a calculated one from the Materials Project", "before_relaxation": {"space_group": "C2", "cell": {"a": 9.004, "b": 10.498, "c": 6.467, "beta": 133.8}, "sites": [["Na", "2a", 0, 0, 0], ["Na", "2b", 0, 0.2537, 0.5], ["Cd", "2a", 0, 0.4873, 0], ["Sn", "2b", 0, 0.7374, 0.5], ["S", "4c", 0.2115, 0.6117, 0.4719], ["S", "4c", 0.2296, 0.8597, 0.9403]]}}, "values": {"volume_Å3_per_atom": 26.15, "density_g_per_cm3": 3.22, "formation_energy_eV_per_atom": -0.887, "band_gap_eV": 3.0, "least_direct_gap_eV": 3.0, "magnetic_order": "none"}, "notes_on_the_results": {"notes": ["Relaxed Na₂CdSnS₄: space group I-4, 8 atoms in the primitive cell, 26.15 Å³ per atom, 3.22 g/cm³", "The crystal began in space group C2 with 8 atoms in the primitive cell, and ended within 0.03 Å of this higher symmetry.", "Neighbours: Na1 has 4 S at 2.72 Å [NaS₄ tetrahedron, angles 103 to 123°]. Na2 has 4 S at 2.81 Å [NaS₄ tetrahedron, angles 102 to 126°]. Cd has 4 S at 2.51 Å [CdS₄ tetrahedron, angles 105 to 118°]. Sn has 4 S at 2.38 Å [SnS₄ tetrahedron, angles 106 to 116°]. S has 1 Sn at 2.38 Å, 1 Cd at 2.51 Å and 2 Na at 2.72 and 2.81 Å.", "Formation energy: −0.887 eV per atom, from bcc Na (space group Im-3m), hcp Cd (space group P6_3/mmc), grey Sn (space group Fd-3m) and orthorhombic S₈ (space group Fddd).", "Magnetism: no moments.", "r²SCAN had relaxed the crystal to 26.72 Å³ per atom.", "The first relaxation, in r²SCAN, raised the starting structure's symmetry, so HSEsol began with the higher symmetry.", "Band gap (HSEsol): 3.00 eV, direct, at Γ. On this structure r²SCAN's gap is 2.55 eV, and direct."]}, "run_times": {"this_calculation": ["r²SCAN single point, 3 runs (8 atoms): from 5 s (3×3×3 k-mesh) to 16 s (48 k-points, spin-polarised) on 4 vCPUs, summing to 33 s.", "r²SCAN relaxation, 3 runs (8 atoms): from 14 s (48 k-points, 6 steps) to 25 s (180 k-points, 2 steps) on 4 vCPUs (Intel Xeon 6975P-C), summing to 56 s.", "HSEsol relaxation (8 atoms, 3×3×3 k-mesh, 4 steps): 2.0 min on 16 vCPUs (Intel Xeon).", "r²SCAN single point with band energies, 2 runs (8 atoms, 48 k-points): 5 s (bands at 5 k-points) and 15 s (bands at 109 k-points) on 4 vCPUs (AMD EPYC).", "HSEsol single point with band energies (8 atoms, 48 k-points, bands at 2 k-points): 67 s on 16 vCPUs (Intel Xeon).", "Together these used 58 vCPU-minutes."]}}